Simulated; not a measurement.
{"formula": "Bi12SiO20", "space_group": "I23", "property": "point defect", "of": {"defect": "Sn on Bi's site"}, "method": {"name": "HSE06 supercell at one k-point, with the atoms held where r²SCAN left them after a search in PBEsol, and corrected for its size", "program": "VASP 6.6.1, with our DFT code for the band gap and the permittivities, and pydefect 0.10.1 for the correction", "known_error": "Twenty donors' levels were 0.13 eV from measured ones on average, but the eight deeper than 0.1 eV were 0.3 off and the worst 1.2."}, "notes": ["Charges from +1 to −1 were calculated, in a supercell of 66 atoms whose images lie 10.1 Å apart. There, at one mean-value k-point, away from Γ, VASP relaxed seven defect structures with PBEsol, and then, with r²SCAN, the best at each charge that the defect held. A relaxation stops, often at its first step in the second functional, once it is predicted to gain under 4 meV more in the first or 8 meV in the second, and that gain is counted. One that runs out of steps may have up to 50 meV left. The size correction (after Kumagai and Oba) uses a static permittivity of 42.", "Only the nearest neighbours are listed, so longer bonds may be left out.", "In such a compound of Bi, HSE06's gap may be too wide as well as too narrow, and the levels' depths err with it.", "The remaining notes are on the crystal's structure and ground state.", "With spin–orbit coupling a gap in r²SCAN is usually too narrow, so it needn't be nearer the real one than the gap without."], "caution": "The crystal's structure or ground state is in some doubt; see the notes after the results.", "structure": {"cell": {"a": 10.147}, "sites": [["Bi", "24f", 0.0162, 0.1759, 0.3178], ["Si", "2a", 0, 0, 0], ["O", "8c", 0.1972, 0.1972, 0.1972], ["O", "8c", 0.4061, 0.4061, 0.4061], ["O", "24f", 0.0136, 0.3667, 0.7503]], "relaxed_in": "r²SCAN", "starting_structure": "a measured one from the Crystallography Open Database"}, "values": {"host_band_gap_eV": 3.61, "stable_charges": [1, -1], "transition_levels": [{"charges": "+1/-1", "above_valence_band_eV": 2.01, "below_conduction_band_eV": 1.6}]}, "ground_state": {"method": "r²SCAN", "program": "our DFT code", "energy_above_hull_meV_per_atom": 0, "magnetic_order": "none"}, "notes_on_the_results": {"notes": ["VASP then ran HSE06 on three of the defect's structures and on the perfect cell, with the atoms held. Those are the states that were stable in r²SCAN or might become so, and the hybrid hasn't tested any other charge. The valence-band top is the perfect cell's highest level, moved by r²SCAN's step from its k-point to the true top, and the gap of 3.6 eV is HSE06's by our DFT code. These values leave out spin–orbit coupling, which narrows the ground state's gap by 0.35 eV.", "As the Fermi level rises through the gap, the defect's charge goes from +1 to −1. (+1/−1) lies 2.01 eV above the valence-band top and 1.60 eV below the conduction-band bottom. It takes more than one electron at once (negative U), and there the charge 0 lies 0.31 eV higher.", "Counting from the valence-band top, the study from r²SCAN's energies, in the same gap, has (+1/−1) at 1.97 eV.", "At a charge of −1, it has 3 O at 2.08 to 2.19 Å, where Bi had 3 O at 2.08 to 2.22 Å. At a charge of +1, it has 5 O at 1.97 to 2.16 Å, where Bi had 3 O at 2.08 to 2.22 Å, and 2 O atoms have moved 0.7 to 0.9 Å towards the defect's site.", "The remaining notes are on the crystal's structure and ground state.", "The ground state's band edges weren't searched for again with spin–orbit coupling, so its gap with that may be too wide.", "Without spin–orbit coupling, a wide gap in r²SCAN of an oxide of Bi is typically within about 10% of the measured edge of absorption."]}, "run_times": {"this_property": ["Our DFT code, r²SCAN single point (33 atoms, 5×5×5 k-mesh): 23 s on 16 vCPUs (AMD EPYC).", "Our DFT code, HSE06 single point with band energies (33 atoms, 3×3×3 k-mesh, bands at 2 k-points): 2.2 min on 16 vCPUs (AMD EPYC).", "Our DFT code, r²SCAN single point with band energies (33 atoms, 32 k-points, bands at 4 k-points): 27 s on 4 vCPUs (AMD EPYC).", "Our DFT code, r²SCAN DFPT Γ-point phonons, permittivity and Born charges with their ground state (33 atoms, 3×3×3 k-mesh, further k-points of its own for the field's response): 2.7 min on 16 vCPUs (AMD EPYC).", "pydefect, finite-size charge corrections, 8 runs: 2 to 3 s each on 4 vCPUs, summing to 19 s.", "Its runs, timed or not, include those on the perfect crystal, and the semilocal search for the defect's structures."]}}